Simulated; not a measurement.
{"formula": "CdBr2", "space_group": "R-3m", "property": "relaxed structure and formation energy", "method": {"name": "r²SCAN+rVV10", "program": "dft", "known_error": "On layered crystals in our tests, it missed measured formation enthalpies by 0.08 eV per atom and volumes by 1.9% on average. Its competing phases and elements may have used one too. Put on one zero, their energies agreed within 0.13 meV per atom in nine of ten, but about one magnetic run in fifty ended in another state."}, "notes": ["A learned potential took the relaxation's first steps, and DFT finished it. No distortion of lower symmetry was looked for, except any that an order of spins or orbitals brings, so the crystal may be unstable against one.", "The hull is built from a list of measured and predicted phases of these elements, in the same method. Most of those were relaxed by a learned potential and then loosely by DFT, which in a few left the potential's cell as it was.", "The formation energy is relative to hcp Cd and solid Br₂.", "The relaxed crystal is itself among the listed phases, one from the Materials Project.", "The gap of a halide in r²SCAN+rVV10 is typically 25 to 35% too narrow, by our tests."], "values": {"formation_energy_eV_per_atom": -1.048, "energy_above_hull_meV_per_atom": 0, "cohesive_energy_eV_per_atom": 2.48, "band_gap_eV": 3.39, "gap_is_direct": false, "least_direct_gap_eV": 3.58, "density_g_per_cm3": 5.24, "volume_Å3_per_atom": 28.78, "magnetic_order": "none", "dimensions_of_bonding": 2, "is_polar": false, "nearest_neighbours_Å": {"Cd–Br": 2.78}, "neighbours": {"Cd": "6 Br at 2.78 Å [CdBr₆ octahedron]", "Br": "3 Cd at 2.78 Å"}, "shortest_distances_of_other_pairs_Å": {"Cd–Cd": 3.98}, "lowest_mixture_of_other_formulas": [{"formula": "Cd13Br28", "space_group": "Cm", "share_of_atoms": 0.911, "formation_energy_eV_per_atom": -0.97, "structure_is_by_analogy": true}, {"formula": "CdBr", "space_group": "I4/mmm", "share_of_atoms": 0.089, "formation_energy_eV_per_atom": -0.714, "structure_is_by_analogy": true}], "energy_above_that_mixture_meV_per_atom": -101}, "measured": ["Measured: band gap 4.47 eV.", "Measured: band gap 4.5 eV.", "Measured: cohesive energy 2.27 eV per atom.", "Measured: cohesive energy 2.25 eV per atom (heats of formation).", "Measured: cohesive energy 155 kcal/mol, or 2.24 eV per atom (total bonding energy per mole of formula units).", "Measured: density 5.19 g/cm³ (298 K).", "Measured: density 5192 kg/m³, or 5.192 g/cm³ (298 K).", "Measured: formation enthalpy -316 kJ/mol (298 K).", "Measured: formation enthalpy -314.3 kJ/mol (C19, 298 K).", "Measured: formation enthalpy -314 kJ/mol (298 K)."], "structure": {"cell": {"a": 3.981, "c": 18.869}, "sites": [["Cd", "3a", 0, 0, 0], ["Br", "6c", 0, 0, 0.2503]], "relaxed_in": "r²SCAN+rVV10", "before_relaxation": {"source": "a calculated one from the Materials Project", "space_group": "R-3m", "cell": {"a": 4.022, "c": 19.472}, "sites": [["Cd", "3a", 0, 0, 0], ["Br", "6c", 0, 0, 0.2531]]}}, "notes_on_the_results": {"notes": ["Through its 6 Br, Cd shares edges with 6 Cd.", "The strongest bonds, judged by their lengths, form layers, and the shortest contact between those is Br–Br at 3.91 Å.", "Another structure of this formula, a measured one (COD 8104257) in space group P6_3mc, is level with the crystal, and has nearly the same volume.", "No moments survive from a start with parallel spins.", "The band gap is indirect, from a point near k = (0.17, 0.18, 0.02) to Γ. The least direct gap lies at Γ. Here k is in the reciprocal axes of the conventional cell."]}, "run_times": {"relaxation_and_ground_state": ["r²SCAN+rVV10 single point (3 atoms, 108 k-points, spin-polarised): 4 s on 4 vCPUs (AMD EPYC).", "r²SCAN+rVV10 relaxation, 2 runs (3 atoms): 8 s (108 k-points, 6 steps) and 10 s (500 k-points, 5 steps) on 4 vCPUs (AMD EPYC).", "r²SCAN+rVV10 single point with band energies, 3 runs (3 atoms, 108 k-points): from 5 s (bands at 15 k-points) to 8 s (bands at 89 k-points) on 4 vCPUs (AMD EPYC), summing to 19 s.", "Together these used 2.7 vCPU-minutes."]}}